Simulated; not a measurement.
{"formula": "Ce8Sb2S15", "space_group": "I4_1cd", "property": "a calculation that gave no result", "of": "relaxed structure and ground state", "method": {"name": "B3LYP", "program": "dft", "in_general": "The crystal is relaxed with density functional theory in a plane-wave PAW code, using B3LYP, a hybrid functional that was fitted to molecules, with a fifth of exact exchange, with spin. DFT starts from a learned potential's guess (PET-MAD or PET-OMat) where that lies near the starting structure, and from the starting structure too where the guess goes far. A few collinear magnetic orders are tried wherever a moment survives, and the relaxation keeps the starting symmetry unless such an order lowers it. All this is at 0 K, for perfectly ordered crystals, without zero-point energy, spin–orbit coupling, a Hubbard U or long-range dispersion forces. Here r²SCAN relaxes each crystal first and searches its magnetic orders. B3LYP then relaxes it again on a coarser k-mesh, and its energy is corrected to the usual mesh by the change that r²SCAN shows between the two. In HSE06, where we tested it, that leaves an error of about 2 meV per atom in an insulator, and up to 20 in a metal. Where both functionals give a crystal no moments and a gap of over 0.15 eV, and r²SCAN shows that the coarser mesh displaces its structure, that is corrected in the same way."}, "notes": ["Its times may leave out other runs that it had begun."], "structure": {"relaxed_in": null, "starting_structure": "a measured one from the Crystallography Open Database", "before_relaxation": {"space_group": "I4_1cd", "cell": {"a": 15.787, "c": 19.799}, "sites": [["Ce", "16b", 0.0189, 0.1498, 0], ["Ce", "16b", 0.0196, 0.3455, 0.8804], ["Ce", "16b", 0.1383, 0.2067, 0.248], ["Ce", "16b", 0.1424, 0.3506, 0.0671], ["Sb", "16b", 0.1028, 0.2844, 0.6651], ["S", "8a", 0, 0, 0.0689], ["S", "16b", 0.0235, 0.1714, 0.3612], ["S", "16b", 0.0267, 0.3267, 0.5164], ["S", "16b", 0.0367, 0.3487, 0.1914], ["S", "16b", 0.038, 0.1475, 0.6945], ["S", "16b", 0.1569, 0.1666, 0.1011], ["S", "16b", 0.1589, 0.2464, 0.9411], ["S", "16b", 0.1606, 0.3267, 0.7778]]}}, "notes_on_the_results": {"notes": ["The electrons did not reach self-consistency."]}, "run_times": {"this_calculation": ["The learned potential PET-MAD, first guess at the structure, which DFT may not use (100 atoms): 19 s on 4 vCPUs (AMD EPYC).", "r²SCAN single point, with its SCF unconverged, 134 runs (100 atoms, spin-polarised): from 13 min (2×2×2 k-mesh, light settings) to 3.6 h (32 k-points) on 16 vCPUs, summing to 127 h.", "r²SCAN single point, 44 runs (100 atoms, spin-polarised): from 1.8 h to 9.6 h (both of those: 2×2×2 k-mesh, light settings) on 32 vCPUs, summing to 171 h.", "r²SCAN single point (100 atoms, 2×2×2 k-mesh, light settings): 9.2 min on 16 vCPUs (Intel Xeon).", "r²SCAN relaxation, with its SCF unconverged (100 atoms, 2×2×2 k-mesh, spin-polarised): 26 min on 16 vCPUs (AMD EPYC).", "r²SCAN relaxation (100 atoms, 2×2×2 k-mesh, spin-polarised, 8 steps): 3.6 h on 32 vCPUs (AMD EPYC).", "r²SCAN single point, out of memory, 47 runs (100 atoms, 2×2×2 k-mesh, spin-polarised, light settings): 2 to 4 s each on 32 vCPUs, summing to 2.3 min.", "B3LYP single point, with its SCF unconverged, 8 runs (100 atoms, 1 k-point, spin-polarised): 4.8 to 30 min each on 32 vCPUs, summing to 1.8 h.", "PBEsol+U single point, with its SCF unconverged, 5 runs (100 atoms, 1 k-point, spin-polarised): 31 min to 1.8 h each on 16 vCPUs (Intel Xeon), summing to 5.1 h.", "PBEsol+U single point, stopped by an error (100 atoms, 1 k-point, spin-polarised): 76 min on 16 vCPUs (Intel Xeon).", "Together these used 7799 vCPU-hours."]}}